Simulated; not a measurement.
{"formula": "TlAcO3", "space_group": "P2_1/m", "property": "band gap under pressure", "method": {"name": "r²SCAN, from cells of slightly less and more volume with the shape and atoms relaxed, at 0 K", "program": "dft", "known_error": "In our tests of r²SCAN on nine mostly stiff crystals without moments, the gap's dE/d ln V was on average 1.0 eV from the measured one and its dE/dP 7 meV per GPa, though a soft crystal's error per GPa can be many times that."}, "notes": ["The slopes leave out spin–orbit coupling, which can change them.", "The remaining notes are on the crystal's structure and ground state.", "The gap in r²SCAN is typically 20 to 30% too narrow, by our tests."], "caution": "The crystal's structure or ground state is in some doubt; see the notes after the results.", "structure": {"cell": {"a": 5.971, "b": 4.131, "c": 8.139, "beta": 103.44}, "sites": [["Tl", "2e", 0.1074, 0.25, 0.1626], ["Ac", "2e", 0.2852, 0.25, 0.6255], ["O", "2e", 0.0864, 0.25, 0.8955], ["O", "2e", 0.4392, 0.25, 0.3428], ["O", "2e", 0.9516, 0.25, 0.3771]], "relaxed_in": "r²SCAN", "starting_structure": "a calculated one from the Alexandria database"}, "values": {"gap_slope_with_pressure_meV_per_GPa": 17.6, "gap_slope_with_log_volume_eV": -1.53, "least_direct_gap_slope_with_log_volume_eV": -1.63, "hydrostatic_bulk_modulus_GPa": 87.0}, "ground_state": {"method": "r²SCAN", "program": "dft", "energy_above_hull_meV_per_atom": 31, "band_gap_eV": 1.55, "band_gap_with_spin_orbit_eV": 1.52, "magnetic_order": "none"}, "notes_on_the_results": {"notes": ["With 2% less and more volume (steps of 0.02 in ln V), and the shape and atoms relaxed, the pressure changes by +1.82 and −1.67 GPa, which is a bulk modulus of 87.0 GPa. Each 1% of volume changes a by 0.38%, b by 0.30% and c by 0.26%, and the angles too.", "The r²SCAN gap changes by +30 meV when squeezed and by −31 meV when stretched, so dE/d ln V is −1.53 eV and dE/dP is 17.6 meV per GPa.", "The least direct gap changes by +32 meV when squeezed and by −33 meV when stretched, so its dE/d ln V is −1.63 eV and its dE/dP is 18.7 meV per GPa.", "The remaining notes are on the crystal's structure and ground state.", "The crystal lies 31 meV per atom above another structure of this formula, one from OQMD in space group Pnma."]}, "run_times": {"this_property": ["r²SCAN relaxation in a fixed cell, 9 runs (10 atoms, 200 k-points): from 28 s (3 steps) to 1.7 min (9 steps) on 16 vCPUs (Intel Xeon), summing to 8.1 min.", "r²SCAN single point with band energies, 3 runs (10 atoms, 50 k-points, bands at 57 k-points): 29 to 30 s each on 4 vCPUs (Intel Xeon), summing to 89 s.", "Together these used 2.2 vCPU-hours."]}}